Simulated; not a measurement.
{"formula": "Ba3NpO6", "space_group": "C2/m", "property": "relaxed structure and formation energy", "method": {"name": "r²SCAN", "program": "dft", "known_error": "On compounds of Pa to Cm in our tests, with or without rVV10, it missed over 50 measured formation enthalpies by 0.07 to 0.08 eV per atom and 147 volumes by 2.2% on average."}, "notes": ["A learned potential took the relaxation's first steps, and DFT finished it. No distortion of lower symmetry was looked for, except any that an order of spins or orbitals brings, so the crystal may be unstable against one.", "The values with spin–orbit coupling rest on a further run, with no atom moved and the spins started along c. All the others leave it out. With Pa to Cm we haven't tested the coupling's effect on the formation energy against measurement, and it can differ much between functionals and between programs.", "The hull is built from a list of measured and predicted phases of these elements, in the same method. Most of those were relaxed by a learned potential and then loosely by DFT, which in a few left the potential's cell as it was.", "In our tests the cohesive energies of Th to Cm missed by up to 1 eV per atom.", "A label such as Ba1 counts that element's sites, in the structure's order.", "The formation energy is relative to bcc Ba, α-Np and O₂ molecules.", "A partly filled 5f shell has several states in r²SCAN, and a calculation can end in one that is up to 0.1 eV per atom above the lowest, with another gap and another ranking of the magnetic orders.", "The moments on neptunium are the spins alone, without the orbital moment, which opposes the spin and is usually as large or larger. The real moments on neptunium, and their order, may be quite different, or they may vanish.", "Neptunium has no stable isotope, so this crystal is radioactive.", "Its gap is called direct or indirect in the zone of the magnetic cell, which is twice as large as the crystal's primitive cell and folds its bands. r²SCAN puts the filled 5f levels of neptunium too high and the empty ones too low, so the real gap may be much wider than r²SCAN's, as it was by 1.5 to 2 eV in our tests of three dioxides.", "With spin–orbit coupling a gap in r²SCAN is usually too narrow, so it needn't be nearer the real one than the gap without.", "r²SCAN can choose the wrong magnetic order, or give one to a crystal that really has none."], "caution": "Some of these results are doubtful; see the notes after them.", "structure": {"cell": {"a": 10.884, "b": 6.303, "c": 6.45, "beta": 123.9}, "sites": [["Ba", "2a", 0, 0, 0], ["Ba", "4i", 0.2457, 0, 0.7265], ["Np", "2d", 0, 0.5, 0.5], ["O", "4i", 0.2885, 0, 0.177], ["O", "8j", 0.067, 0.2709, 0.3514]], "relaxed_in": "r²SCAN", "before_relaxation": {"source": "a calculated one from the Alexandria database", "space_group": "C2/m", "cell": {"a": 11.005, "b": 6.392, "c": 6.5, "beta": 123.81}, "sites": [["Ba", "2a", 0, 0, 0], ["Ba", "4i", 0.2458, 0, 0.7242], ["Np", "2d", 0, 0.5, 0.5], ["O", "4i", 0.2898, 0, 0.1773], ["O", "8j", 0.0671, 0.2721, 0.3519]]}}, "values": {"formation_energy_eV_per_atom": -3.189, "energy_above_hull_meV_per_atom": 10, "cohesive_energy_eV_per_atom": 5.94, "band_gap_eV": 2.27, "gap_is_direct": true, "least_direct_gap_eV": 2.27, "density_g_per_cm3": 6.74, "volume_Å3_per_atom": 18.36, "magnetic_order": "antiferromagnetic", "kind_of_order_is_decided_in_this_method": false, "net_moment_μB_per_formula_unit": 0.0, "formation_energy_with_spin_orbit_eV_per_atom": -3.219, "band_gap_with_spin_orbit_eV": 1.92, "dimensions_of_bonding": 3, "is_polar": false, "nearest_neighbours_Å": {"Np–O": 2.07, "Ba–O": 2.6}, "neighbours": {"Ba1": "6 O (4 at 2.60 and 2 at 2.68 Å) [BaO₆ octahedron, angles 82 to 98°]", "Ba2": "7 O (5 at 2.67 to 2.76 and 2 at 3.27 Å) [2 more O at 3.58 Å]", "Np": "6 O (2 at 2.07 and 4 at 2.08 Å) [NpO₆ octahedron]", "O1": "1 Np at 2.07 Å and 4 Ba (1 at 2.67, 1 at 2.68 and 2 at 3.27 Å)", "O2": "1 Np at 2.08 Å and 3 Ba (1 at 2.60, 1 at 2.70 and 1 at 2.76 Å)"}, "shortest_distances_of_other_pairs_Å": {"Ba–Np": 3.78, "Ba–Ba": 3.89}, "lowest_mixture_of_other_formulas": [{"formula": "Ba2NpO5", "space_group": "C2/c", "share_of_atoms": 0.8, "formation_energy_eV_per_atom": -3.254, "structure_is_from": "Alexandria"}, {"formula": "BaO", "space_group": "Fm-3m", "share_of_atoms": 0.2, "formation_energy_eV_per_atom": -2.759, "structure_is_from": "the Materials Project"}], "energy_above_that_mixture_meV_per_atom": -34}, "measured": ["Measured on Ba3NpO6 (phase not stated): formation enthalpy -3085.6 kJ/mol (single crystal, 298 K)."], "notes_on_the_results": {"notes": ["The lowest orders that were compared lie within 1 meV per magnetic atom of each other, so in this method the crystal would order only below about 10 K, if at all, unless other pairs of spins couple more strongly.", "Through its 6 O, Ba1 shares edges with 6 Ba, and corners with 2 Ba (Ba–O–Ba 95°) and 6 Np. Through its 7 O, Ba2 shares edges with 7 Ba and 3 Np, and corners with 3 Ba and 1 Np. Through its 6 O, Np shares edges with 6 Ba, and corners with 8 Ba.", "The crystal lies 10 meV per atom above another structure of this formula, one from our own calculations in space group P2_1/c. That structure has a formation energy of −3.199 eV per atom and 18.3 Å³ per atom, and is listed with 20 atoms in its primitive cell. On its own mesh of k-points, that structure's gap is 2.2 eV in r²SCAN (a full calculation may find another magnetic order, and a gap that differs by about 1 eV).", "The relaxed crystal is itself among the listed phases, one from Alexandria.", "The magnetic order is undecided, since the lowest states are too close to rank with confidence."]}, "run_times": {"relaxation_and_ground_state": ["The learned potential PET-OMat, first guess at the structure, which DFT may not use (10 atoms): 9 s on 4 vCPUs (AMD EPYC).", "r²SCAN single point, 13 runs: from 6 s (10 atoms, 36 k-points, light settings) to 2.0 min (20 atoms, 108 k-points, spin-polarised) on 4 vCPUs, summing to 7.8 min.", "r²SCAN single point (10 atoms, 48 k-points, spin-polarised): 5 s on one H100 GPU.", "r²SCAN single point, 5 runs (20 atoms, spin-polarised, light settings): from 17 s (24 k-points) to 30 s (18 k-points) on 16 vCPUs (AMD EPYC), summing to 2.0 min.", "r²SCAN relaxation (10 atoms, 48 k-points, spin-polarised, 6 steps): 45 s on 4 vCPUs (Intel Xeon 6975P-C).", "r²SCAN single point with band energies (20 atoms, 108 k-points, bands at 135 k-points, spin-polarised): 12 s on one H100 GPU.", "r²SCAN single point with band energies, 2 runs (20 atoms, spin-polarised): 1.7 min (18 k-points, bands at 14 k-points) and 7.4 min (108 k-points, bands at 60 k-points) on 4 vCPUs (Intel Xeon Platinum 8488C).", "r²SCAN+SOC single point with band energies (20 atoms, 18 k-points, bands at 14 k-points): 79 s on 16 vCPUs (AMD EPYC).", "r²SCAN+SOC single point with band energies (20 atoms, 18 k-points, with a search for the band edges over many further k-points): 66 s on one H100 GPU.", "Together these used 2.1 vCPU-hours and 83 s of an H100."]}}